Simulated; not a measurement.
{"formula": "KSrMnI5", "space_group": "C2/c", "property": "magnetic ground state among collinear orders", "method": {"name": "r²SCAN+U+rVV10 (U = 1.7 eV on Mn)", "program": "dft", "known_error": "On oxides and halides with a U in our tests, it told rightly whether a magnet has a net moment or is an antiferromagnet in 158 of 184, missed measured ordered moments by 0.3 μB on average, and gave an order to 10 of 11 that really have none. Its competing phases and elements may have used any of our builds. Put on one zero, their energies agreed within 0.13 meV per atom in nine of ten, but about one magnetic run in fifty ended in another state."}, "notes": ["The moments are spins alone, and a site's is that within a sphere whose radius is about 0.4 of its atom's shortest bond.", "The values with spin–orbit coupling rest on a further run, with no atom moved and the spins started along c. All the others leave it out.", "In our tests on five chlorides and bromides, the gap in r²SCAN with a U was up to 1.5 eV too narrow.", "With spin–orbit coupling a gap in r²SCAN+U+rVV10 is usually too narrow, so it needn't be nearer the real one than the gap without."], "caution": "Some of these results are doubtful; see the notes after them.", "structure": {"cell": {"a": 10.266, "b": 13.608, "c": 11.195, "beta": 112.88}, "sites": [["K", "4e", 0, 0.3608, 0.25], ["Sr", "4a", 0, 0, 0], ["Mn", "4e", 0, 0.6816, 0.25], ["I", "4e", 0, 0.1071, 0.25], ["I", "8f", 0.1416, 0.2087, 0.6376], ["I", "8f", 0.1707, 0.4335, 0.9503]], "relaxed_in": "r²SCAN+U+rVV10 (U = 1.7 eV on Mn)", "starting_structure": "a calculated one from the Alexandria database"}, "values": {"magnetic_order": "antiferromagnetic", "kind_of_order_is_decided_in_this_method": false, "net_moment_μB_per_formula_unit": 0.0, "site_moments_μB": {"Mn": [4.53, -4.53]}, "with_spin_orbit": {"sizes_of_spin_moments_μB": {"Mn": 4.52}}, "without_it_on_the_same_k_points": {"sizes_of_spin_moments_μB": {"Mn": 4.53}}, "list_of_orders": [{"order": "spins opposed in all of the Mn–Mn pairs at 6.23 Å and none at 7.47 Å", "energy_meV_per_magnetic_atom": -0.4}, {"order": "spins opposed in none of the Mn–Mn pairs at 6.23 Å and all at 7.47 Å", "energy_meV_per_magnetic_atom": -0.4}, {"order": "spins opposed in half of the Mn–Mn pairs at 6.23 Å and half at 7.47 Å", "energy_meV_per_magnetic_atom": -0.3}, {"order": "spins opposed in half of the Mn–Mn pairs at 6.23 Å and none at 7.47 Å", "energy_meV_per_magnetic_atom": -0.3}, {"order": "the ground state's order (spins opposed in all of the Mn–Mn pairs at 6.23 Å and all at 7.47 Å)", "energy_meV_per_magnetic_atom": -0.2}, {"order": "parallel spins", "energy_meV_per_magnetic_atom": 0}]}, "ground_state": {"method": "r²SCAN+U+rVV10", "program": "dft", "energy_above_hull_meV_per_atom": 63}, "notes_on_the_results": {"notes": ["By their coarse meshes of k-points, the list's energies can be several meV off.", "The lowest orders that were compared lie within 1 meV per magnetic atom of each other, so in this method the crystal would order only below about 10 K, if at all, unless other pairs of spins couple more strongly.", "The magnetic order is undecided, since the lowest states are too close to rank with confidence. One of them has a net moment of 5.0 μB per formula unit, and the values are for another. Spins are opposed in all of the Mn–Mn pairs at 6.23 Å and in all at 7.47 Å. The spins form alternating (001) layers, 5.2 Å apart. With its spins parallel, the net moment is 5.00 μB per formula unit, which counts the spin outside the spheres too.", "This is the lowest state found from nine collinear starts. The list's distances and energies, per Mn, are from rougher runs with fewer k-points, on the structure relaxed from parallel spins. With the full k-points, and relaxed only where that promised a gain, this state lies 0.1 meV per Mn below parallel spins. Relaxing this order promised next to no gain, so its structure is the one to which the parallel start relaxed. The order that is lowest in the list has no final run to set against this one, so the pattern of the opposed spins is in doubt. The gap depends on the order: in r²SCAN+U+rVV10 and on the same k-points, another state, with a net moment of 5.0 μB per formula unit, has a gap that is 0.17 eV narrower. The list leaves out further states, from −0.2 up."]}}